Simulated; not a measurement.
{"formula": "K2CaZr(C2O4)4·8H2O", "space_group": "I-4", "property": "surface energy and band edges", "of": {"face": "(1 0 1)", "terminations": ["H, with OH (out of CaO2H) at 0.97 Å and O2H at 1.95 Å beneath it as cut", "O, with 2 O at 0.33 Å, CaO (out of CaO2H) at 0.75 Å, CO at 0.92 Å, C2O at 1.07 Å, H at 1.51 Å and C at 2.16 Å beneath it as cut"]}, "method": {"name": "r²SCAN+rVV10 on a slab", "program": "dft"}, "notes": ["The cut isn't flat, but goes round some atoms.", "The slab's two sides differ, so its energy and stress are their means, and any pair of numbers is in the order of the terminations.", "The slab is bare and stoichiometric. A learned potential (PET-OMat) chose its cut.", "The remaining notes are on the crystal's structure and ground state.", "The gap in r²SCAN+rVV10 is typically 20 to 30% too narrow, by our tests."], "caution": "Some of these results are doubtful; see the notes after them.", "values": {"mean_surface_energy_J_per_m2": null, "ionisation_energy_eV": null, "electron_affinity_eV": null}, "structure": {"cell": {"a": 11.294, "c": 8.66}, "sites": [["K", "2a", 0, 0, 0], ["K", "2c", 0, 0.5, 0.25], ["Ca", "2b", 0, 0, 0.5], ["Zr", "2d", 0, 0.5, 0.75], ["H", "8g", 0.0911, 0.2459, 0.2624], ["H", "8g", 0.0917, 0.7413, 0.9906], ["H", "8g", 0.1684, 0.7499, 0.1394], ["H", "8g", 0.1678, 0.2509, 0.1123], ["C", "8g", 0.0015, 0.2782, 0.5465], ["C", "8g", 0.0072, 0.7685, 0.7122], ["O", "8g", 0.0035, 0.2062, 0.4386], ["O", "8g", 0.005, 0.687, 0.8154], ["O", "8g", 0.0066, 0.3899, 0.5367], ["O", "8g", 0.016, 0.8755, 0.7341], ["O", "8g", 0.1469, 0.2951, 0.2057], ["O", "8g", 0.1478, 0.792, 0.044]], "relaxed_in": "r²SCAN+rVV10", "starting_structure": "a measured one from the Crystallography Open Database", "slab": {"atoms": 156, "thickness_A": 20.6, "surface_cell": {"a": 9.08, "b": 9.08, "gamma": 76.9}}}, "ground_state": {"method": "r²SCAN+rVV10", "program": "dft", "energy_above_hull_meV_per_atom": 35, "magnetic_order": "none"}, "notes_on_the_results": {"notes": ["As cut, the slab has an electric field inside, from a polar cut or from charge that passes between its sides, and it wasn't relaxed. Another termination of this face needn't have one. Such a field tilts a slab's levels, and makes its energy depend on its thickness. So its figures are unreliable, and none is given as a value.", "The cut breaks 3.7 K–O (2.70 to 2.78 Å) and 2.5 Ca–O (2.39 to 2.47 Å) bonds per nm², besides 6.2 H···O (1.82 to 1.91 Å) hydrogen bonds, for the two new faces together."], "on_the_method": {"known_error": "None applies, since it gives no value."}}, "run_times": {"this_property": ["The learned potential PET-OMat, first guess at the structure, which DFT may not use (52 atoms): 22 s on 4 vCPUs (AMD EPYC).", "The learned potential PET-OMat, screening and relaxations of candidate slabs, 7 runs: from 11 s (at most 128 atoms) to 19 min (at most 200 atoms, 7 faces) on 16 vCPUs, summing to 52 min.", "r²SCAN+rVV10 single point, 17 runs: from 13 s (52 atoms, 30 k-points) to 22 min (260 atoms, 24 k-points, cell with vacuum) on 16 vCPUs, summing to 65 min.", "r²SCAN+rVV10 relaxation in a fixed cell, 4 runs (4 k-points, cell with vacuum): from 52 s (104 atoms, 8 steps) to 7.4 min (260 atoms, 14 steps) on 16 vCPUs (Intel Xeon), summing to 14 min.", "r²SCAN+rVV10 single point with band energies, 3 runs: from 9 s (52 atoms, 3×3×3 k-mesh, bands at 1 k-point) to 4.5 min (260 atoms, 6 k-points, bands at 14 k-points, cell with vacuum) on 16 vCPUs, summing to 7.1 min.", "HSE06 single point with band energies (52 atoms, 3×3×3 k-mesh, bands at 1 k-point): 30 s on 16 vCPUs (AMD EPYC).", "HSE06 single point (104 atoms, 4 k-points, cell with vacuum): 3.5 min on 16 vCPUs (Intel Xeon).", "Together these used 38 vCPU-hours.", "These runs were for 6 cuts of its faces together."]}}